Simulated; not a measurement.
{"subject": "Diffusion of one Cu adatom on two layers of pseudomorphic Ir on Rh(111)", "series": ["Adatoms on two layers of pseudomorphic Ir on Rh(111), in which the adatom changes", "Cu adatoms on Rh(111), with a pseudomorphic cap beneath them, in which the cap changes"], "substrate": "The cell has Ir₃₂Rh₄₈ and one adatom, in 10.69 × 10.69 Å at 60°, and is 24.1 Å high. It was cut from the fcc crystal (a = 3.780 Å in PBEsol), with close-packed rows along x, and its lowest 32 atoms are held. The added element's arrangement is a chosen model, begun on the sites that continue the metal's own stacking, and wasn't compared with others, such as mixed, clustered or misfitted ones. The clean slab was relaxed in each semilocal method, also from one random shake, which found nothing lower by over 0.02 eV. No other reconstruction was tried, whatever the real face does.", "method": {"PBEsol": "Plane-wave PAW in the DFT code, with a cutoff of 420 eV (the middle of a smooth one), 3 × 3 k-points centred on Γ, Gaussian smearing of 0.15 eV extrapolated to zero, and a dipole correction. Sites and saddles were run without spin, unless a test of each found a lower magnetic state. Each site and saddle is converged to 0.03 eV/Å on DFT's own forces, and each saddle's DFT curvature along its path is negative or nearly zero, unless a doubt says otherwise. Forces had an SCF tolerance of 1e-6 eV an atom, which is looser than the default. Each energy had the default, and the program's search for lower electronic states. In a magnetic slab that search keeps the order of the slab's moments.", "r²SCAN+rVV10": "Converged in the same way at its own lattice constant (+0.2%), with a cutoff of 570 eV. Its points began at PBEsol's, and it had no search of its own for other sites or paths.", "RPBE": "Converged in the same way at its own lattice constant (+1.9%), with a cutoff of 420 eV. Its points began at PBEsol's, and it had no search of its own for other sites or paths.", "search": "The learned potential PET-MAD-S v1.6.0 and then PET-OMAD-S v1.0.0, corrected to this case's 12 PBEsol points, proposed the structures. From 6 unlike places it found 2 sites and traced 1 path between sites, and 4 exchanges with one surface atom, of which DFT followed the lowest if it came within about 0.6 eV of the hops. Every energy here is DFT's, but which sites a saddle joins, and the stability of each point in other directions, rest on that corrected potential. An exchange that DFT didn't follow can still end far below the adatom's lowest site.", "left_out": "The energies have no zero-point or thermal part, and no spin–orbit coupling. The cell is neutral, and the surface has no defects but those named."}, "known_errors": ["No measurement on a strained, capped, alloyed or partly covered metal was compared. Against 87 measured barriers on flat faces, mostly of metals, r²SCAN+rVV10's median error is 26% (0.08 eV), more often too high than too low, which misses our mark of 20%. Between cases that share an adatom or a substrate and differ by over 0.1 eV, it has the right order in 169 of 186 pairs, with a mean error of 47% of the mean difference. The measurements have errors too, and those of different laboratories sometimes differ severalfold. On the 67 that all three have, the median errors are 25% in r²SCAN+rVV10, 26% in PBEsol and 19% in RPBE.", "Against 26 measured adsorption energies of metal atoms, nearly all on metals, r²SCAN+rVV10's median error is 26% (0.53 eV; always guessing the measured median gives 15%), and it binds too strongly in 21. That misses our mark of 10%.", "A harder search from other starts, begun on another potential, was made for 24 random cases of this sort. It changed none of 31 barriers by over 0.03 eV, and 2 more had a value in only one of the searches. Rearranged structures are only met by chance, and it met one over 0.1 eV below the usual search's lowest in 1 of those cases. In one its lowest site was 1.6 eV (20%) higher.", "In 15 random cases on flat metals, two more layers with a finer k-mesh and more vacuum changed barriers by a mean of 0.01 eV (2% of their mean size) and at most 0.03 eV, and adsorption energies by a mean of 0.04 eV (1% or less of their mean size) and at most 0.14 eV. In 1 case the larger cell gave no barrier. In one more the two cells' lowest sites were unlike structures, 2.8 eV apart.", "In 11 random cases on flat metals, a wider cell changed barriers by a mean of 0.01 eV (3% of their mean size) and at most 0.07 eV, and adsorption energies by a mean of 0.04 eV (1% of their mean size) and at most 0.11 eV. In one more the two cells' lowest sites were unlike structures, 1.1 eV apart."], "meanings": "An adsorption energy is from the clean slab and the free atom, and is negative where the atom binds. A barrier for hopping is the highest saddle on the lowest route that was found from the adatom's lowest site to a copy of it, less that site's energy. A structure counts as rearranged, and not as a site, if an atom of the slab has left its place, or if the adatom lies over 2 Å below where it would touch the slab from above (by covalent radii).", "doubts": ["Some of these results are doubtful; see the notes after them."], "energies_eV": {"barrier for hopping, in the easiest direction": {"PBEsol": 0.153, "r²SCAN+rVV10": 0.157, "RPBE": 0.129}, "adsorption energy": {"PBEsol": -3.625, "r²SCAN+rVV10": -3.706, "RPBE": -2.824}}, "agreement_between_methods": ["The barrier for hopping spans 0.028 eV among these 3 methods, or 19% of their mean size.", "The adsorption energy spans 0.882 eV among these 3 methods, or 26% of their mean size.", "They agree on the sign of each energy that more than one of them gives."], "rates_per_second": {"about": "At 25, 100, 250 and 400 °C, for crossing one copy of that saddle from the site that its barrier counts from, by transition-state theory with no tunnelling or recrossing. Every method takes PBEsol's prefactors, which treat the adatom alone, on a held slab, as a quantum harmonic oscillator. The prefactors haven't been checked against measurements, and an error of 0.1 eV in a barrier changes a rate 49-fold at 25 °C and 5.6-fold at 400 °C.", "hopping, in the easiest direction": {"prefactor": "2.2e12, 2.2e12, 2.2e12, 2.2e12 (from vibrations of 2.8, 2.8 and 6.3 THz at the site, and 3.7 and 6.4 THz across the saddle)", "note": "The barrier is under 3 kT from 250 °C in RPBE, and from 400 °C in PBEsol and r²SCAN+rVV10. The motion is then no longer by separate hops, and the rate is only a scale.", "PBEsol": "5.6e9, 1.8e10, 7.2e10, 1.5e11", "r²SCAN+rVV10": "4.8e9, 1.6e10, 6.6e10, 1.4e11", "RPBE": "1.4e10, 3.9e10, 1.2e11, 2.3e11", "fastest_over_slowest": "3, 2.4, 1.9, 1.6"}}, "routes_in_PBEsol": {"barrier for hopping, in the easiest direction": "Routes of this height span the whole plane. On the corrected potential one of them has 2 moves, of 1.5 and 1.5 Å, and advances by (2.7, 0.0) Å."}, "sites_and_saddles_in_PBEsol": {"lowest site": {"place": "an fcc hollow (above no atom of the second layer)", "nearest_neighbours_A": "3 Ir at 2.49", "height_over_the_clean_slab's_outermost_atom_A": 1.94, "most_displaced_atom_of_the_slab": "Ir, by 0.04 Å", "adatom's_Bader_charge_e": 0.27, "adatom's_Hirshfeld_moment_muB": 0.0, "change_in_the_work_function_eV": -0.58, "atoms_around_the_adatom_A": "Cu 0.00 0.00 0.00; Ir 1.37 -0.79 -1.93; Ir -1.37 -0.79 -1.93; Ir 0.00 1.58 -1.93; Ir 0.00 -3.10 -1.94; Ir 2.68 1.55 -1.94; Ir -2.68 1.55 -1.94"}, "saddle of the hop": {"energy_over_the_lowest_site_eV": 0.153, "place": "a bridge", "nearest_neighbours_A": "2 Ir at 2.42", "height_over_the_clean_slab's_outermost_atom_A": 1.98, "most_displaced_atom_of_the_slab": "Ir, by 0.05 Å", "adatom's_Bader_charge_e": 0.27, "adatom's_Hirshfeld_moment_muB": 0.0, "change_in_the_work_function_eV": -0.59, "adatom's_rough_share_of_the_motion_along_the_path": 0.99, "atoms_around_the_adatom_A": "Cu 0.00 0.00 0.00; Ir 0.67 -1.21 -1.98; Ir -0.72 1.18 -1.98; Ir 1.98 1.14 -1.95; Ir -2.03 -1.17 -1.95; Ir 0.65 3.47 -1.98; Ir 3.33 -1.18 -1.98; Ir -3.38 1.15 -1.98; Ir -0.70 -3.50 -1.98"}, "other site 1": {"energy_over_the_lowest_site_eV": 0.027, "place": "an hcp hollow (above an atom of the second layer)", "nearest_neighbours_A": "3 Ir at 2.49", "height_over_the_clean_slab's_outermost_atom_A": 1.94, "most_displaced_atom_of_the_slab": "Ir, by 0.04 Å", "adatom's_Bader_charge_e": 0.27, "adatom's_Hirshfeld_moment_muB": 0.0, "change_in_the_work_function_eV": -0.57, "atoms_around_the_adatom_A": "Cu 0.00 0.00 0.00; Ir -1.37 0.79 -1.92; Ir 1.37 0.79 -1.92; Ir 0.00 -1.58 -1.92; Ir 0.00 3.10 -1.94; Ir 2.68 -1.55 -1.94; Ir -2.68 -1.55 -1.94; Ir 0.00 0.00 -4.11"}}, "clean_surface": {"work_function_eV": {"PBEsol": 5.63, "r²SCAN+rVV10": 5.64, "RPBE": 5.35}, "top_layer's_d_band_centre_from_the_Fermi_level_eV": {"PBEsol": {"Ir": -2.35}}, "largest_Hirshfeld_moment_of_an_atom_muB": {"PBEsol": 0.0, "r²SCAN+rVV10": 0.39, "RPBE": 0.0}}, "free_atom": {"moment_muB": {"PBEsol": 1.0, "r²SCAN+rVV10": 1.0, "RPBE": 1.0}}, "notes_on_the_results": {"doubts": ["For the lowest site, saddle of the hop, other site 1 and clean slab, the program warned in r²SCAN+rVV10 that it couldn't confirm the electronic state as the lowest.", "The clean slab is magnetic in r²SCAN+rVV10 (up to 0.39 μB on an atom), but not in PBEsol and RPBE. That magnetism may be an error of the functional, which its values then carry."]}, "run_times": ["r²SCAN+rVV10 relaxation of a bulk metal in the DFT code (1 atoms): 9 s on 8 vCPUs (AMD EPYC).", "r²SCAN+rVV10 relaxation of a clean slab (80 atoms): 1,915 s on 16 vCPUs (AMD EPYC).", "PBEsol relaxation of a bulk metal in the DFT code (1 atoms): 8 s on 8 vCPUs (AMD EPYC).", "PBEsol relaxation of a clean slab, 2 runs (80 atoms): 46 to 358 s each on 16 vCPUs (AMD EPYC, Intel Xeon).", "search for sites and paths on the learned potential PET-MAD-S v1.6.0 (81 atoms): 207 s on 8 vCPUs (Intel Xeon).", "PBEsol single points that steer the search in the DFT code, 2 runs (81 atoms): 95 to 491 s each on 16 vCPUs (AMD EPYC 9755).", "search for sites and paths on the learned potential PET-OMAD-S v1.0.0, corrected to the DFT points so far, 2 runs (81 atoms): 135 to 165 s each on 8 vCPUs (AMD EPYC).", "PBEsol points that settle a minimum, and its search for lower states, in the DFT code, 2 runs (81 atoms): 402 to 1,050 s each on 16 vCPUs (Intel Xeon).", "PBEsol points that settle a saddle, and its search for lower states, in the DFT code (81 atoms): 876 s on 16 vCPUs (Intel Xeon).", "PBEsol single point of a clean slab, with the search for lower states, in the DFT code (80 atoms): 553 s on 16 vCPUs (Intel Xeon).", "PBEsol states of a free atom in the DFT code (1 atoms): 11 s on 8 vCPUs (AMD EPYC).", "PBEsol single points for the adatom's vibrations in the DFT code, 2 runs (81 atoms): 188 to 330 s each on 16 vCPUs (AMD EPYC 9R45, Intel Xeon).", "r²SCAN+rVV10 single point of a clean slab, with the search for lower states, in the DFT code (80 atoms): 1,744 s on 16 vCPUs (AMD EPYC).", "r²SCAN+rVV10 states of a free atom in the DFT code (1 atoms): 40 s on 8 vCPUs (AMD EPYC).", "r²SCAN+rVV10 points that settle a minimum, and its search for lower states, in the DFT code, 2 runs (81 atoms): 1,147 to 1,214 s each on 16 vCPUs (AMD EPYC, Intel Xeon).", "r²SCAN+rVV10 points that settle a saddle, and its search for lower states, in the DFT code (81 atoms): 1,534 s on 16 vCPUs (Intel Xeon).", "RPBE relaxation of a bulk metal in the DFT code (1 atoms): 8 s on 8 vCPUs (AMD EPYC).", "RPBE relaxation of a clean slab, 2 runs (80 atoms): 90 to 567 s each on 16 vCPUs (AMD EPYC).", "RPBE single point of a clean slab, with the search for lower states, in the DFT code (80 atoms): 728 s on 16 vCPUs (Intel Xeon).", "RPBE states of a free atom in the DFT code (1 atoms): 11 s on 8 vCPUs (AMD EPYC).", "RPBE points that settle a minimum, and its search for lower states, in the DFT code, 2 runs (81 atoms): 404 to 483 s each on 16 vCPUs (AMD EPYC, Intel Xeon).", "RPBE points that settle a saddle, and its search for lower states, in the DFT code (81 atoms): 570 s on 16 vCPUs (Intel Xeon 6975P-C)."]}